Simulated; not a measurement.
{"formula": "Ti4Ni3Ga", "space_group": "R-3m", "property": "electric field gradients and quadrupole couplings", "method": {"name": "r²SCAN", "program": "our DFT code", "known_error": "In our tests on 74 crystals, none a known magnet or with a U, 83 quadrupole couplings lay typically 10% from the measured ones, but small ones can be far off, and in four salts with nearly degenerate d orbitals Fe's Mössbauer splittings were mostly 1.6 to 3 times too large."}, "notes": ["The gradients are for atoms at rest. Vzz is the tensor's principal value of largest size. A coupling is the size of eQVzz/h, for the isotope's tabulated quadrupole moment Q (Stone, IAEA, INDC(NDS)-0833, 2021). A site's number counts its element's sites in the structure's order.", "The gradients are those of the magnetic state, whose order, uneven filling of the orbitals or slight distortion can give a site a gradient or an asymmetry that the structure's symmetry forbids. Where it makes a site's atoms differ, the largest is given. An NQR line leaves out the hyperfine field of that order, which would split it.", "The remaining notes are on the crystal's structure and ground state.", "r²SCAN can give a metal moments that are too large, or that the real one lacks, and can choose the wrong order."], "caution": "Some of these results are doubtful; see the notes after them.", "structure": {"cell": {"a": 4.302, "c": 20.944}, "sites": [["Ti", "6c", 0, 0, 0.1171], ["Ti", "6c", 0, 0, 0.3686], ["Ni", "3a", 0, 0, 0], ["Ni", "6c", 0, 0, 0.2359], ["Ga", "3b", 0, 0, 0.5]], "relaxed_in": "r²SCAN", "starting_structure": "a calculated one from the Alexandria database"}, "values": {"sites": {"Ti1": {"Vzz_1e21_V_per_m2": 0.12, "asymmetry": 0.0, "isotope": "49Ti", "quadrupole_coupling_size_MHz": 0.74, "highest_NQR_line_MHz": 0.159}, "Ti2": {"Vzz_1e21_V_per_m2": 0.97, "asymmetry": 0.0, "isotope": "49Ti", "quadrupole_coupling_size_MHz": 5.79, "highest_NQR_line_MHz": 1.24}, "Ni1": {"Vzz_1e21_V_per_m2": 2.93, "asymmetry": 0.0, "isotope": "61Ni", "quadrupole_coupling_size_MHz": 11.5, "highest_NQR_line_MHz": 5.75}, "Ni2": {"Vzz_1e21_V_per_m2": 1.57, "asymmetry": 0.0, "isotope": "61Ni", "quadrupole_coupling_size_MHz": 6.14, "highest_NQR_line_MHz": 3.07}, "Ga": {"Vzz_1e21_V_per_m2": -1.61, "asymmetry": 0.0, "Vzz_axis": "along c (towards a neighbouring Ti)", "isotope": "69Ga", "quadrupole_coupling_size_MHz": 6.65, "highest_NQR_line_MHz": 3.33}}}, "ground_state": {"method": "r²SCAN", "program": "our DFT code", "energy_above_hull_meV_per_atom": 70, "magnetic_order": "antiferromagnetic"}, "notes_on_the_results": {"notes": ["By Löwdin's projections, Ga's p orbital along the axis of Vzz holds 1.02 electrons, and the two across it 0.99 each on average. These counts move charge from anions to cations, so they compare only between sites with like neighbours, and to about 0.03 electron. In our tests an imbalance of under 0.2 electron followed the gradient poorly.", "The gradient at Ni1 and Ni2 is less sure than the known error says. In our repeats of gradients over 0.3 × 10²¹ V/m² that passed our other checks, our DFT code's and VASP's sizes differed by over a quarter at 17 of 48 sites of Ni and 12 of 44 of Ir, against 4% of all others.", "At Ti1, Ti2, Ni1 and Ni2, a coarser mesh of k-points may change the gradient by up to a quarter, or by 0.04 × 10²¹ V/m² where it is small."]}, "run_times": {"this_property": ["Our DFT code, r²SCAN single point with electric field gradients, 2 runs (16 atoms, spin-polarised): 32 s (432 k-points) and 70 s (1,024 k-points) on 16 vCPUs (AMD EPYC).", "Our DFT code, r²SCAN single point (16 atoms, 432 k-points, spin-polarised): 38 s on 16 vCPUs (AMD EPYC).", "Together these used 37 vCPU-minutes."]}}